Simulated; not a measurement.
{"kind": "a ferroelectric domain wall's energy and its barrier to moving", "material": "SiC", "phase": "wurtzite (P6₃mc), whose non-polar parent has flat hexagonal layers. That phase is assumed, and needn't be the stable one, nor switch in practice", "condition": "a bulk crystal strained across its polar axis, by +4% in both directions, with c relaxed, as in a film", "wall": "180° wall on (31-40), an IDB* with a kink every 3½ cells, whose step moves those kinks", "method": "Plane-wave PAW DFT at 0 K, with no applied field and no zero-point energy, in our DFT code, whose builds are named with the runs below. The main method is r²SCAN+rVV10, on whose forces the structures were relaxed. The periodic cell has 140 sites and two walls, and is 27 Å long. Its first two vectors are the single domain's, and its third was free, under that domain's own stress, so that the energies are enthalpies. The two domains were joined at a plane and relaxed, from 3 starts. The learned potential PET-MAD then relaxed 15 shaken or shifted copies of one wall, and found no other low form that passed our tests. The step is a climbing elastic band of 7 images, on which one wall moves by 0.77 Å to its next like place, everywhere at once. PET-MAD relaxed 4 starting paths, and DFT 2 of them, with steps that the potential proposed. All that was done again in r²SCAN and PBEsol, each from its own relaxed crystal. The values in LDA and HSE06 are single points on the main method's structures, stretched to each one's own lattice, which tend to agree better than separate relaxations would. Our DFT code's energies are on a 4×2×1 k-mesh through Γ, where the relaxations had it shifted, at a cutoff of 390 eV. Its search for lower electronic states was on for each of those points, which were closed shells, without spin. A real wall moves far more easily, by small nuclei and with the help of heat.", "numerical_checks": "In a few early wurtzites and PbTiO₃, VASP's wall energies and barriers on the same structures lay within 3% of these. In 19 walls a search three times as wide changed no energy by over 0.1%, and lowered no barrier by over 3.4 mJ/m² (7%). In short cells of 17 wurtzites and PbTiO₃ the RPA's wall energies lay 3 to 14% over r²SCAN's, and its barriers within 9%. In AgI, CuI and CuBr its energies were 25 to 290% higher, and its barriers up to 41%. In nine fluorites its energies lay within 3%, but for the Pbca wall's, which were about 10 mJ/m² (35 to 71%) lower, and its barriers were up to 54% higher. In longer cells GaN's values moved by under 1%, and the energy and barrier of PbTiO₃'s 90° wall by 1.5 and 11%.", "series": ["The 180° wall on (31-40), an IDB* with a kink every 3½ cells, whose step moves those kinks, in bulk SiC that is strained across its polar axis, changing the biaxial strain"], "lab_check": "No measured barrier or binding energy was found, nor any directly measured wall energy, so those are unchecked. The main method met five of six marks on walls' structure and gap, which were set beforehand. At GaN's (10-10) wall one domain's Ga layers lie 7.5 pm along c from the other's N layers, against a measured 8 ± 1 (7% less), and the wall expands by 4.7 pm, against 0 ± 4, which is the miss (1.7% of the planes' spacing; Labat et al., doi:10.1021/acsnano.5b03857). That plane is lower than (11-20), as is seen. The gap there is unchanged within 0.4%, where luminescence suggests a fall of 0.55% (arXiv:1607.04036). That met its mark only barely, so small changes of a gap shouldn't be trusted. In GaN with 31% Sc, the steps between facing columns are 2% larger for the metals, and 15% smaller for N, than those imaged in a film that its authors modelled at that share (arXiv:2312.08645).", "wall_energy_mJ_per_m2": {"r²SCAN+rVV10": 430.2, "r²SCAN": 415.5, "PBEsol": 419.2, "LDA": 436.5, "HSE06": 430.2}, "barrier_to_one_step_mJ_per_m2": {"r²SCAN+rVV10": 239.6, "r²SCAN": 240.9, "PBEsol": 218.0, "LDA": 224.3, "HSE06": 244.1}, "agreement": "The methods agree on the sign of the wall's energy, and span 5% of the largest value. The methods agree on the sign of the barrier, and span 11% of the largest value.", "frame": "The wall lies in the xy plane, with the domain A above it and B below, and a step moves it upwards, so that B grows. From the non-polar parent, A's cations are shifted against its anions towards +x, and B's towards −x, and at a 90° wall both towards +z as well. A row is a line of atoms along x.", "in_r²SCAN+rVV10": {"single_domain": {"lattice_Å": {"a": 3.195, "c": 5.013}, "tensile_stress_GPa": {"a": 21.3, "c": 0.0}, "change_of_polarisation_as_the_wall_passes_by_Berry_phases_µC_per_cm2": 353.5}, "expansion_across_the_wall_pm": 4, "offset_of_A's_cation_lattice_from_B's_along_x_and_y_pm": [72, 0], "rows_across_the_wall": {"columns": "element, height above the wall (Å), shift along x (Å) from the middle of its three anions in the basal plane and the two along c", "rows": ["Si -6.3 -0.604", "Si -6.0 -0.604", "Si -5.5 -0.604", "Si -5.2 -0.603", "Si -4.7 -0.606", "Si -4.5 -0.603", "Si -4.0 -0.607", "Si -3.7 -0.605", "Si -3.2 -0.607", "Si -2.9 -0.607", "Si -2.4 -0.610", "Si -2.2 -0.609", "Si -1.7 -0.505", "Si -1.4 -0.611", "Si -0.9 -0.505", "Si -0.6 -0.506", "Si -0.1 -0.507", "Si 0.1 0.507", "Si 0.6 0.506", "Si 0.9 0.505", "Si 1.4 0.611", "Si 1.7 0.505", "Si 2.2 0.609", "Si 2.4 0.610", "Si 2.9 0.607", "Si 3.2 0.607", "Si 3.7 0.605", "Si 4.0 0.607", "Si 4.5 0.603", "Si 4.7 0.606", "Si 5.2 0.603", "Si 5.5 0.604", "Si 6.0 0.604", "Si 6.3 0.604", "Si 6.8 0.604"]}, "bonds_and_charges": {"about": "An ion's neighbours are the counter-ions within 1.27 times the mean of its three shortest bonds.", "in_a_domain": {"Si": {"ions_by_number_of_neighbours": {"4": 2}, "shortest_mean_longest_bond_Å": [1.902, 1.931, 1.941], "least_and_most_Bader_charge": [2.82, 2.82]}, "C": {"least_and_most_Bader_charge": [-2.82, -2.82]}}, "within_2.9_Å_of_the_wall": {"Si": {"ions_by_number_of_neighbours": {"4": 14}, "shortest_mean_longest_bond_Å": [1.891, 1.925, 1.951], "least_and_most_Bader_charge": [2.81, 2.84]}, "C": {"least_and_most_Bader_charge": [-2.84, -2.82]}}, "the_same_at_the_top_of_the_step": {"Si": {"ions_by_number_of_neighbours": {"4": 15}, "shortest_mean_longest_bond_Å": [1.885, 1.93, 2.417], "least_and_most_Bader_charge": [2.63, 2.86]}, "C": {"least_and_most_Bader_charge": [-2.85, -2.69]}}}, "step": {"wall's_area_in_the_cell_Å2": 57.8, "images'_energies_meV": [0, 402, 867, 728, 536, 727, 867, 425, 0], "share_of_the_step's_dipole_by_formal_charges": [0.0, 0.12, 0.3, 0.4, 0.5, 0.6, 0.7, 0.87, 1.0], "furthest_move": "Si, by 0.72 Å", "order": "The cell's 2 moving rows go one after another.", "field_that_would_tilt_every_image_below_the_start_to_first_order_MV_per_cm": 33.0}}, "in_r²SCAN": {"lattice_Å": {"a": 3.198, "c": 5.018}, "tensile_stress_GPa": {"a": 21.2, "c": 0.0}, "change_of_polarisation_as_the_wall_passes_by_Berry_phases_µC_per_cm2": 353.0}, "in_PBEsol": {"lattice_Å": {"a": 3.199, "c": 5.009}, "tensile_stress_GPa": {"a": 20.3, "c": 0.0}, "change_of_polarisation_as_the_wall_passes_by_Berry_phases_µC_per_cm2": 351.0}, "band_edges": {"about": "On the k-mesh, with the potentials lined up in the middles of the domains.", "r²SCAN+rVV10": {"gap_of_a_single_domain_eV": 2.568, "gap_of_the_cell_with_walls_eV": 2.479, "shifts_of_its_valence_and_conduction_edges_eV": [0.09, 0.0]}, "HSE06": {"gap_of_a_single_domain_eV": 3.127, "gap_of_the_cell_with_walls_eV": 3.038, "shifts_of_its_valence_and_conduction_edges_eV": [0.09, 0.0]}}, "structure_in_r²SCAN+rVV10": {"about": "The atoms within 5.5 Å of the plane where the domains were joined, in Å.", "cell": [[5.013, 0.0, 0.0], [0.0, 11.521, 0.0], [0.0, 6.652, 26.946]], "atoms": ["Si -0.439 0.347 -5.263", "C 2.670 0.348 -5.265", "Si 2.065 2.121 -4.755", "C 0.164 2.120 -4.753", "Si -0.439 8.766 -4.497", "C 2.671 8.766 -4.498", "Si 2.064 -0.984 -3.991", "C 0.163 -0.983 -3.985", "Si -0.440 5.665 -3.731", "C 2.670 5.663 -3.731", "Si 2.065 7.435 -3.222", "C 0.163 7.437 -3.217", "Si -0.442 2.560 -2.958", "C 2.674 2.567 -2.962", "Si 2.063 4.335 -2.448", "C 0.167 4.331 -2.451", "Si -0.443 -0.538 -2.188", "C 2.678 -0.541 -2.198", "Si 2.069 1.224 -1.716", "C 0.161 1.225 -1.714", "Si -0.444 7.887 -1.421", "C 2.678 7.881 -1.429", "Si 2.070 9.644 -0.946", "C 0.161 9.647 -0.944", "Si -0.439 4.814 -0.680", "C 2.670 4.801 -0.684", "Si 2.068 6.541 -0.178", "C 0.164 6.554 -0.175", "Si 0.280 1.689 0.178", "C 2.183 1.675 0.176", "Si 2.787 3.416 0.680", "C -0.323 3.428 0.685", "Si 0.278 10.107 0.947", "C 2.186 10.104 0.945", "Si 2.792 0.342 1.422", "C -0.330 0.349 1.429", "Si 0.279 7.005 1.717", "C 2.187 7.005 1.714", "Si 2.791 8.767 2.188", "C -0.330 8.770 2.198", "Si 0.285 3.894 2.449", "C 2.180 3.898 2.452", "Si 2.789 5.669 2.958", "C -0.327 5.662 2.963", "Si 0.283 0.794 3.223", "C 2.184 0.793 3.217", "Si 2.788 2.564 3.731", "C -0.322 2.566 3.731", "Si 0.283 9.213 3.991", "C 2.184 9.212 3.985", "Si 2.786 10.984 4.497", "C -0.323 10.985 4.499", "Si 0.282 6.109 4.755", "C 2.184 6.109 4.753", "Si 2.787 7.883 5.264", "C -0.323 7.882 5.265"]}, "run_times": ["r²SCAN+rVV10 relaxation of the unit cell in our DFT code, with starts or steps proposed by the learned potential PET-MAD, and its Berry phases, 2 runs (4 atoms): 21 to 42 s each on 8 vCPUs (AMD EPYC).", "r²SCAN+rVV10 relaxations and elastic bands of a clean wall in our DFT code, with starts or steps proposed by the learned potential PET-MAD (140 atoms): 979 s on 16 vCPUs (AMD EPYC).", "r²SCAN+rVV10 single points in our DFT code, with a search for lower electronic states (140 atoms): 56 s on 16 vCPUs (AMD EPYC).", "LDA relaxation of the unit cell in our DFT code, with starts or steps proposed by the learned potential PET-MAD, and its Berry phases, 2 runs (4 atoms): 16 to 21 s each on 8 vCPUs (AMD EPYC).", "LDA single points in our DFT code, with a search for lower electronic states (140 atoms): 27 s on 16 vCPUs (AMD EPYC).", "HSE06 relaxation of the unit cell in our DFT code, with starts or steps proposed by the learned potential PET-MAD, 2 runs (4 atoms): 16 to 30 s each on 8 vCPUs (AMD EPYC).", "HSE06 single points in our DFT code, with a search for lower electronic states (140 atoms): 28 s on one H200.", "r²SCAN relaxation of the unit cell in our DFT code, with starts or steps proposed by the learned potential PET-MAD, and its Berry phases, 2 runs (4 atoms): 21 to 25 s each on 8 vCPUs (AMD EPYC).", "r²SCAN relaxations and elastic bands of a clean wall in our DFT code, with starts or steps proposed by the learned potential PET-MAD (140 atoms): 1,392 s on 16 vCPUs (AMD EPYC).", "r²SCAN single points in our DFT code, with a search for lower electronic states (140 atoms): 40 s on 16 vCPUs (AMD EPYC).", "PBEsol relaxation of the unit cell in our DFT code, with starts or steps proposed by the learned potential PET-MAD, and its Berry phases, 2 runs (4 atoms): 19 to 31 s each on 8 vCPUs (AMD EPYC).", "PBEsol relaxations and elastic bands of a clean wall in our DFT code, with starts or steps proposed by the learned potential PET-MAD (140 atoms): 1,100 s on 16 vCPUs (AMD EPYC).", "PBEsol single points in our DFT code, with a search for lower electronic states (140 atoms): 29 s on 16 vCPUs (AMD EPYC)."]}